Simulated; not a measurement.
{"formula": "Sr6MgAl2", "space_group": "Immm", "property": "magnetic moments under pressure", "method": {"name": "r²SCAN, from cells of slightly less and more volume with the shape and atoms relaxed, at 0 K", "program": "dft", "known_error": "In our tests of r²SCAN on three strongly magnetic metals, the net moment's fall with pressure was within 12% of the measured one in two of them, but three times too small in YFe₂, and in 29 crystals whose d ln m/d ln V was 1 or more, another meta-GGA found no magnetic order in half, and typically differed by a factor of two in the rest."}, "caution": "The crystal's structure or ground state is in some doubt; see the notes after the results.", "values": {"log_moment_slope_with_log_volume": -0.38, "hydrostatic_bulk_modulus_GPa": 19.3}, "structure": {"cell": {"a": 10.879, "b": 11.141, "c": 12.302}, "sites": [["Sr", "8l", 0, 0.306, 0.3212], ["Sr", "8m", 0.2029, 0, 0.2401], ["Sr", "8n", 0.1874, 0.2802, 0], ["Mg", "2a", 0, 0, 0], ["Mg", "2c", 0.5, 0.5, 0], ["Al", "4e", 0.3693, 0, 0], ["Al", "4j", 0.5, 0, 0.3934]], "relaxed_in": "r²SCAN", "starting_structure": "a calculated one from the Alexandria database"}, "ground_state": {"method": "r²SCAN", "program": "dft", "energy_above_hull_meV_per_atom": 45, "magnetic_order": "ferromagnetic"}, "notes_on_the_results": {"notes": ["With 2% less and more volume (steps of 0.02 in ln V), and the shape and atoms relaxed, in the same magnetic order, the pressure changes by +0.40 and −0.37 GPa, which is a bulk modulus of 19.3 GPa. Each 1% of volume changes a by 0.39%, b by 0.31% and c by 0.29%.", "The integral of the spin density's size, which is 0.34 μB per atom, changes by +0.71% when squeezed and by −0.81% when stretched, so d ln m/d ln V is −0.38. The net moment changes by −0.002 and −0.001 μB per formula unit.", "The remaining notes are on the crystal's structure and ground state.", "DFT often gives a metal weak moments that the real one lacks, so this one's may not be real."]}, "run_times": {"this_property": ["r²SCAN relaxation in a fixed cell, 8 runs (18 atoms, 5×5×5 k-mesh, spin-polarised): from 86 s (1 step) to 3.2 min (4 steps) on 16 vCPUs (Intel Xeon), summing to 17 min."]}}